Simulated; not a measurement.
{"formula": "BiInO3", "space_group": "R-3", "property": "lattice thermal conductivity", "of": {"temperature_K": 300}, "method": {"name": "the phonons' Boltzmann equation with three-phonon, four-phonon and isotope scattering, and wave-like tunnelling between branches, on forces from r²SCAN", "program": "The DFT code, phono3py 4.13 and FourPhonon 1.3, with our own scripts for the force constants", "known_error": "In our test of r²SCAN near 300 K on 7 crystals with such strongly damped phonons, it was typically a factor of 1.4 from the measured value, and mostly too low."}, "notes": ["The crystal is taken as perfectly ordered, and any mixing of its elements on one kind of site, as in a solid solution, would usually lower the conductivity, and greatly if their masses differ widely.", "The conductivity is a mean over directions, for the perfect lattice as it is at 0 K, whether or not that survives to this temperature.", "The force constants were fitted to the forces in 142 randomly displaced supercells, with Born charges found by perturbation theory with r²SCAN.", "The strongest bonds set the cubic forces' share, which says little of a loosely held atom.", "The carriers' medians are weighted by the heat that each mode carries, and that of the free path needn't be the product of the other two. These medians follow whichever modes still carry the heat, so more scattering can raise them.", "Branches are counted from the lowest at each wavevector.", "The phonons' mesh has 729 wavevectors, and a listed mode's share of the heat is that of all its equivalent wavevectors together. The modes nearest Γ also stand for the longer waves that the mesh misses, so their shares, and those of the lowest frequencies, depend on the mesh.", "Tunnelling between branches is in the conductivity, and is left out of the shares of the heat and of the medians.", "Wavevectors q are in the reciprocal axes of the conventional cell.", "The vibrations are calculated without spin–orbit coupling, which can shift them with such heavy atoms.", "The remaining notes are on the crystal's structure and ground state.", "The gap of an oxide of Zn, Cd, In or tetravalent Sn in r²SCAN is often half the real one.", "With spin–orbit coupling a gap in r²SCAN is usually too narrow, so it needn't be nearer the real one than the gap without."], "caution": "Some of these results are doubtful; see the notes after them.", "values": {"conductivity_W_per_m_K": 3.1, "conductivity_by_axis_W_per_m_K": {"a": 3.4, "b": 3.4, "c": 2.6}, "isotopically_pure_conductivity_W_per_m_K": 3.1, "conductivity_in_100_nm_grains_W_per_m_K": 2.4, "conductivity_by_axis_within_one_100_nm_grain_W_per_m_K": {"a": 2.6, "b": 2.6, "c": 2.0}, "frequency_below_which_heat_is_carried_in_100_nm_grains_cm-1": {"50%": 57, "90%": 272}, "percent_of_heat_by_the_lowest_three_branches_in_100_nm_grains": 60, "lattice_thermal_diffusivity_mm2_per_s": 1.3, "isochoric_heat_capacity_MJ_per_m3_K": 2.45, "heat_carriers": {"median_free_path_nm": 27, "median_speed_km_per_s": 2.1, "median_lifetime_ps": 12, "percent_of_heat_capacity_that_carries_half_the_heat": 0.74}, "frequency_below_which_heat_is_carried_cm-1": {"50%": 43, "90%": 231}, "percent_of_heat_by_frequency_cm-1": {"0 to 50": 59, "50 to 100": 17, "100 to 150": 8, "150 to 200": 3, "200 to 250": 4, "250 to 300": 3, "300 to 350": 2, "over 350": 3}, "percent_of_heat_by_branch": {"1": 19, "2": 30, "3": 21, "4": 3, "5": 3, "6": 3, "7 to 30": 21}, "modes_that_carry_the_most_heat": [{"branch": 3, "at": "q = (1/9, 0, 0)", "equivalent_wavevectors": 6, "frequency_cm-1": 36, "speed_km_per_s": 4.6, "lifetime_ps": 23, "percent_of_heat": 7.8}, {"branch": 2, "at": "q = (1/9, 0, 0)", "equivalent_wavevectors": 6, "frequency_cm-1": 18, "speed_km_per_s": 2.4, "lifetime_ps": 67, "percent_of_heat": 6.3}, {"branch": 1, "at": "q = (1/9, 0, 0)", "equivalent_wavevectors": 6, "frequency_cm-1": 15, "speed_km_per_s": 2.1, "lifetime_ps": 60, "percent_of_heat": 4.3}, {"branch": 2, "at": "q = (0, 1/9, 1/3)", "equivalent_wavevectors": 6, "frequency_cm-1": 23, "speed_km_per_s": 2.2, "lifetime_ps": 39, "percent_of_heat": 2.9}, {"branch": 3, "at": "q = (1/9, 0, 1/3)", "equivalent_wavevectors": 6, "frequency_cm-1": 43, "speed_km_per_s": 3.8, "lifetime_ps": 14, "percent_of_heat": 2.9}, {"branch": 1, "at": "q = (0, 1/9, 1/3)", "equivalent_wavevectors": 6, "frequency_cm-1": 22, "speed_km_per_s": 2.1, "lifetime_ps": 42, "percent_of_heat": 2.6}, {"branch": 3, "at": "q = (0, 1/9, 1/3)", "equivalent_wavevectors": 6, "frequency_cm-1": 44, "speed_km_per_s": 3.8, "lifetime_ps": 12, "percent_of_heat": 2.5}, {"branch": 1, "at": "q = (1/9, 0, 1/3)", "equivalent_wavevectors": 6, "frequency_cm-1": 23, "speed_km_per_s": 2.2, "lifetime_ps": 34, "percent_of_heat": 2.4}], "heat_capacity_weighted_anharmonic_linewidth_percent_of_frequency": 5.0, "cubic_forces_at_classical_thermal_displacements_percent_of_harmonic": 16, "four_phonon_percent_of_heat_carrying_phonons_scattering": 9, "tunnelling_percent_of_conductivity": 17}, "structure": {"cell": {"a": 5.832, "c": 14.595}, "sites": [["Bi", "6c", 0, 0, 0.1367], ["In", "6c", 0, 0, 0.3568], ["O", "18f", 0.0425, 0.2968, 0.2491]], "relaxed_in": "r²SCAN", "starting_structure": "a calculated one from the Open Quantum Materials Database"}, "ground_state": {"method": "r²SCAN", "program": "dft", "energy_above_hull_meV_per_atom": 81, "magnetic_order": "none"}, "notes_on_the_results": {"notes": ["The conductivity would be 9% higher without four-phonon scattering, and unchanged in the relaxation-time approximation.", "Our own correction for the longest sound waves, which phono3py's mesh samples poorly, gives 13% of the conductivity.", "The grains' walls are taken to scatter every phonon. The conductivity in grains includes 0.54 W/(m K) of tunnelling, which was calculated again with the walls' scattering added to the modes' widths. The values by axis within one grain include tunnelling.", "Tunnelling isn't calculated again for the mean values without four-phonon scattering and with one isotope of each element, but is held at 0.54 W/(m K).", "By the fitted force constants, the lowest optical mode at Γ is 99 cm⁻¹, moving the atoms mostly along c, with 89% of its kinetic energy on Bi and 10% on In; and the lowest mode of the waves that double the cell, at q = (0, 1/2, 1), is 39 cm⁻¹, moving the atoms mostly perpendicular to c, with 93% of its kinetic energy on Bi. Under 40 cm⁻¹ the fit can be off by tens of cm⁻¹, and can hide a weak instability. A mode can be low because its atoms are heavy, so these shares needn't show which atom is held most loosely.", "At 300 K its phonons are strongly damped. Heat then also shifts their frequencies, which is left out, and can change the value by a third or more.", "A separate calculation of its harmonic spectrum, by frozen waves, found no imaginary mode at its own wavevectors.", "The remaining notes are on the crystal's structure and ground state.", "Another structure of this formula, one from the Materials Project in space group Pna2_1, lies 52 meV per atom below the crystal."]}, "run_times": {"this_property": ["Drawing of randomly displaced supercells: 1 s on 4 vCPUs (AMD EPYC).", "r²SCAN single point, 132 runs: from 6 s (30 atoms, 6 k-points) to 50 s (50 atoms, 6 k-points) on 4 vCPUs, summing to 57 min.", "r²SCAN single point, 14 runs (50 atoms): from 7 s to 22 s (both of those: 2×2×2 k-mesh) on 16 vCPUs (Intel Xeon), summing to 3.1 min.", "r²SCAN DFPT permittivity and Born charges with their ground state (10 atoms, 5×5×5 k-mesh, further k-points of its own for the field's response): 24 s on 16 vCPUs (Intel Xeon).", "phono3py and FourPhonon, phonon Boltzmann transport with three-phonon scattering and randomly sampled four-phonon processes, after a fit of force constants to given forces (10 atoms, 729 three-phonon q-points): 3.1 min on 16 vCPUs (AMD EPYC).", "Together these used 5.5 vCPU-hours."]}}